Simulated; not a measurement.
{"formula": "Ca2PdO4", "space_group": "Pbam", "property": "effective masses", "method": {"name": "r²SCAN without spin–orbit coupling or phonons, as the bare bands' conductivity masses, averaged over each edge's carriers at 300 K", "program": "The DFT code and BoltzTraP2 26.3.1"}, "notes": ["A carrier's mass is the harmonic mean over directions.", "The distance to the next band is the least at one k-point, among the states within 0.1 eV of the edge.", "Coordinates of k are in the reciprocal axes of the conventional cell."], "caution": "Some of these results are doubtful; see the notes after them.", "structure": {"cell": {"a": 5.756, "b": 9.422, "c": 3.204}, "sites": [["Ca", "4g", 0.0825, 0.3151, 0], ["Pd", "2b", 0, 0, 0.5], ["O", "4g", 0.213, 0.0488, 0], ["O", "4h", 0.1334, 0.8029, 0.5]], "relaxed_in": "r²SCAN", "starting_structure": "a calculated one from the Open Quantum Materials Database"}, "values": {"electron_mass_mₑ": 1.5, "electron_masses_by_direction_mₑ": {"along c": 0.93, "along a": 1.5, "along b": 3.4}, "electron_density_of_states_mass_mₑ": 3.8, "effective_density_of_conduction_states_at_300_K_per_cm3": 1.8e+20, "conduction_bottom_at": "near k = (0.47, 0, 0.32)", "distance_to_the_next_conduction_band_eV": 0.0, "hole_mass_mₑ": 2.1, "hole_masses_by_direction_mₑ": {"along b": 1.6, "along c": 2.3, "along a": 2.6}, "hole_density_of_states_mass_mₑ": 2.1, "effective_density_of_valence_states_at_300_K_per_cm3": 7.4e+19, "valence_top_at": "Γ", "distance_to_the_next_valence_band_eV": 0.24}, "ground_state": {"method": "r²SCAN", "program": "dft", "energy_above_hull_meV_per_atom": 0, "magnetic_order": "none"}, "notes_on_the_results": {"notes": ["Two bands meet at the conduction bottom.", "The gap of these bands, 1.07 eV, is well under HSE06's with spin–orbit coupling, 2.44, so their edges may be other states than the real ones, or have other shapes.", "The remaining notes are on the crystal's structure and ground state.", "In our tests on compounds of Rh, Ir, Pd, Pt or Au with oxygen or a halogen, so narrow a gap in r²SCAN was typically 45 to 65% narrower than HSE06's, which may itself be too wide."], "on_the_method": {"known_error": "These bands' gap is far from HSE06's, which our tests don't cover, and a light band's mass can then be off by a factor of two or more."}}, "run_times": {"this_property": ["r²SCAN single point with band energies, 3 runs (14 atoms, 60 k-points): from 7 s (bands at 16 k-points) to 21 s (bands at 60 k-points) on 4 vCPUs, summing to 40 s.", "r²SCAN single point with band energies, 4 runs (14 atoms, 60 k-points): from 7 s (bands at 260 k-points) to 13 s (bands at 320 k-points) on 16 vCPUs (AMD EPYC), summing to 38 s.", "BoltzTraP2, band interpolation and Boltzmann transport (14 atoms, 6 bands, 579 irreducible k-points): 21 s on 4 vCPUs (AMD EPYC).", "Together these used 14 vCPU-minutes."]}}